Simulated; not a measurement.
{"formula": "MnSiO3", "space_group": "Pbcn", "property": "band gap and magnetic moments under pressure", "method": {"name": "r²SCAN+U (U = 1.7 eV on Mn), from cells of slightly less and more volume with the shape and atoms relaxed, at 0 K", "program": "dft", "known_error": "In our tests of r²SCAN on nine mostly stiff crystals without moments, the gap's dE/d ln V was on average 1.0 eV from the measured one and its dE/dP 7 meV per GPa, though a soft crystal's error per GPa can be many times that, and those tests say nothing of a magnet's slopes."}, "notes": ["The remaining notes are on the crystal's structure and ground state.", "In our tests on oxides of divalent Mn or Ni, the gap in r²SCAN with a U was mostly too narrow, by up to 1.8 eV.", "r²SCAN+U can choose the wrong magnetic order, or give one to a crystal that really has none."], "caution": "Some of these results are doubtful; see the notes after them.", "values": {"gap_slope_with_pressure_meV_per_GPa": -27.6, "gap_slope_with_log_volume_eV": 2.53, "least_direct_gap_slope_with_log_volume_eV": null, "log_moment_slope_with_log_volume": 0.05, "hydrostatic_bulk_modulus_GPa": 91.6}, "measured": ["Measured on Mn2Si2O6 (clinopyroxene P21/c): bulk modulus 102 GPa."], "structure": {"cell": {"a": 9.442, "b": 9.155, "c": 5.395}, "sites": [["Mn", "4c", 0, 0.1007, 0.25], ["Mn", "4c", 0, 0.7361, 0.25], ["Si", "8d", 0.2057, 0.4127, 0.0856], ["O", "8d", 0.123, 0.0914, 0.587], ["O", "8d", 0.1271, 0.258, 0.0656], ["O", "8d", 0.1504, 0.4969, 0.8308]], "relaxed_in": "r²SCAN+U (U = 1.7 eV on Mn)", "starting_structure": "a calculated one from the Alexandria database"}, "ground_state": {"method": "r²SCAN+U", "program": "dft", "energy_above_hull_meV_per_atom": 6, "band_gap_eV": 3.17, "magnetic_order": "antiferromagnetic"}, "notes_on_the_results": {"notes": ["With 2% less and more volume (steps of 0.02 in ln V), and the shape and atoms relaxed, in the same magnetic order, the pressure changes by +1.93 and −1.73 GPa, which is a bulk modulus of 91.6 GPa. Each 1% of volume changes a by 0.21%, b by 0.56% and c by 0.23%.", "The r²SCAN+U gap changes by −55 meV when squeezed and by +46 meV when stretched, so dE/d ln V is 2.53 eV and dE/dP is −27.6 meV per GPa.", "The least direct gap changes by −82 meV when squeezed and by +38 meV when stretched. Those make no single slope. The squeezed side alone gives a dE/d ln V of 4.10 eV and the stretched side 1.91, and neither counts as a result.", "The integral of the spin density's size, which is 0.97 μB per atom, changes by −0.11% when squeezed and by +0.10% when stretched, so d ln m/d ln V is 0.05.", "The remaining notes are on the crystal's structure and ground state.", "The crystal lies 6 meV per atom above another structure of this formula, a measured one (COD 1544673) in space group P-1."]}, "run_times": {"this_property": ["r²SCAN+U relaxation in a fixed cell, 6 runs (40 atoms, 90 k-points, spin-polarised): from 91 s (2 steps) to 3.4 min (6 steps) on 16 vCPUs (AMD EPYC), summing to 15 min.", "r²SCAN+U single point with band energies, 3 runs (40 atoms, 90 k-points, bands at 54 k-points, spin-polarised): 97 s to 1.8 min each on 16 vCPUs (AMD EPYC), summing to 5.0 min.", "Together these used 5.4 vCPU-hours."]}}